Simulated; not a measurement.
{"film": "amorphous Ga–Zn oxide (Ga:Zn = 5:1)", "defect": "an oxygen vacancy", "method": "Plane-wave PAW DFT in VASP 6.6.1, with the potentials In_d, Ga_d_GW, Zn, O and H, at 450 eV, in a periodic amorphous cell of about 72 metal atoms, made self-consistent at the one k-point (¼, ¼, ¼). Each run begins with a rough one in PBEsol, which in a charged cell gives a BRMIX warning, as it starts from neutral atoms. Every run is a single point at a structure that r²SCAN relaxed in our DFT code, in a cell that a learned potential had quenched. A defect's structure is a minimum from a search about one site. It needn't be the lowest there, nor its charge the stable one. The cell has one defect for about 100 O, and a uniform background cancels any charge. Its O are matched to the perfect film's by the least movement, which also names any vacant site, and a distance from the defect is from the nearest of that site and its H. r²SCAN and LAK are meta-GGAs, and HSE06 is a screened hybrid. A hyperfine coupling, as ESR or ENDOR sees it, is between the cell's one unpaired electron and a nucleus, with the atoms at rest, scalar relativity and no spin–orbit coupling. It has an isotropic (Fermi contact) part and a dipolar one, and its principal values include both. The core's polarisation is included for O, and left out for the metals. The nuclear g-factors are 5.586 for ¹H, −0.758 for ¹⁷O, 1.231 for ¹¹⁵In, 1.344 for ⁶⁹Ga and 0.350 for ⁶⁷Zn, from PySCF's table. An atom's spin is that within its own sphere, so the atoms' spins add up to less than one, and H's small sphere holds only about 37% of a neutral H atom's. The spread is the share of the atoms over which the spin lies, by the participation ratio of their spins' sizes. The pattern's standard deviation is that in field of all the ESR lines together, resolved splittings included, from the couplings of all the cell's In, Ga and H, taken as those isotopes, over all directions, at a g of 2 and in a much greater field. It isn't one line's width, and where one nucleus gives most of it, ESR may see separate lines. In, Ga and Zn count as bonded to O within 2.65, 2.35 and 2.5 Å, and to H within 2.45, 2.2 and 2.25, and H to O within 1.3.", "film's_making": "The film is modelled by 8 cubic, periodic and stoichiometric cells of 174 atoms, with no surface and no hydrogen of their own. A learned potential cooled each from a melt, at 10 K/ps from 1,900 to 700 K, at no pressure. r²SCAN relaxed the cells to zero pressure, though a cube keeps a shear stress of about 1 GPa, and aged them: it put a vacancy (neutral, and +2) or a proton at each O, or a hydride beside each metal atom, relaxed, undid that and relaxed again, and kept any form that was over 0.04 eV lower with no O–O or metal–metal bond. A wider search can still find lower ones. A sputtered or ALD film isn't made so, and its structure may differ.", "known_errors": "Such a form is almost never the stable one, and many sites have none. Of about 2,100, 99% lay over the mean of the two neighbouring charges in HSE06, and a neutral H atom by 1.7 to 3.2 eV. In eight small radicals in r²SCAN, each element's largest principal values were on average within 3% of those of PySCF with all electrons. In another, whose spin lies in a p orbital of O, r²SCAN's isotropic part there was 50% too large, and HSE06's 4%. At a Zn with spin in its d shell, the core's term that is left out can exceed the isotropic coupling. In six defects' cells in r²SCAN, four k-points moved the largest isotropic coupling by at most 3%, though in three the gap closed, so a larger cell, which wasn't tried, might not hold the electron so. LAK's and HSE06's values are at r²SCAN's structure, and would differ at their own. No second code has repeated a film.", "lab_check": "Against the largest principal values at ten nuclei, of interstitial Zn in ZnSe, H in CaF₂, muonium in MgO and the radicals ZnH, GaO and InO, HSE06's median miss was 5%, with eight within 30%, which passes our bars of 15% and three quarters. r²SCAN's was 5%, and LAK's 6%. But the only Ga and In among them, in GaO and InO, were 46 and 68% too small in HSE06, 30 and 44% in r²SCAN, and 10 and 12% in LAK. We found no measured coupling of a vacancy, or in a film.", "series": "Hyperfine couplings: oxygen vacancies in amorphous Ga–Zn oxide (Ga:Zn = 5:1)", "cell": {"name": "cell 1, site 122", "atoms_with_no_defect": "Ga60 Zn12 O102", "side_Å": 12.77, "film's_density_g/cm³": 5.2}, "charge": "+1", "metals_about_the_vacant_site_in_the_perfect_film": "Ga2Zn2", "atoms_within_4_Å_of_the_defect_or_described_below,_by_their_numbers_in_this_cell,_xyz_in_Å": "the vacant site: 0.00 0.00 0.00; O 111: -1.21 -0.30 1.23; Ga 0: 0.79 -1.07 1.52; Ga 26: -1.91 0.05 -0.75; Zn 61: 0.86 0.01 -2.40; O 134: 1.67 1.51 -1.34; O 141: -1.11 -0.52 -2.32; Zn 64: 0.90 2.48 0.32; O 158: 2.66 -0.42 1.08; O 90: -2.07 1.81 -1.08; O 97: 1.79 -1.61 -1.89; O 77: -0.36 2.46 1.84; Ga 14: -1.53 1.20 2.41; Ga 39: -2.68 -1.53 1.45; O 143: -3.17 -1.22 -0.32; O 138: 1.09 -0.21 3.25; Zn 71: 3.35 1.02 -0.34; O 102: 2.52 2.19 1.50; O 130: -0.06 3.64 -0.84; O 116: 0.98 -2.65 2.59; Ga 7: 2.69 0.71 2.69; O 160: 0.55 -3.82 0.25; Ga 22: 1.42 -3.39 -1.39", "electrons": "one more than O²⁻, OH⁻, H⁻ and H₂ need", "spin's_spread": {"r²SCAN": 0.029, "LAK": 0.029, "HSE06": 0.025}, "atom_with_the_most_spin_in_its_sphere": {"r²SCAN": "Ga 0", "LAK": "Ga 0", "HSE06": "Ga 0"}, "nuclei,_which_are_any_H_and_the_atoms_with_the_most_spin_or_contact_density": [{"nucleus": "⁶⁹Ga of atom 0", "neighbours": "O at 1.91, 1.95, 2.03 and 2.16 Å; nearest metal Ga at 2.86 Å", "from_the_defect_Å": 2.02, "in_the_perfect_film": "O at 1.87, 1.89, 1.96, 1.98 and 2.09 Å; nearest metal Ga at 2.88 Å", "moved_from_there_Å": 0.29, "spin_in_s,_p_and_d": {"r²SCAN": "0.193 0.081 -0.004", "LAK": "0.204 0.080 -0.006", "HSE06": "0.206 0.080 0.000"}, "isotropic_coupling_MHz": {"r²SCAN": 3895, "LAK": 4201, "HSE06": 4117}, "principal_values_MHz": {"r²SCAN": [3845, 3851, 3989], "LAK": [4144, 4153, 4305], "HSE06": [4065, 4070, 4215]}}, {"nucleus": "¹⁷O of atom 111", "neighbours_(and_how_many_O_each_metal_has)": "Ga at 1.93 Å (4 O), Ga at 1.94 Å (4 O), Ga at 2.13 Å (4 O), Ga at 2.16 Å (4 O)", "from_the_defect_Å": 1.75, "in_the_perfect_film": "Ga at 1.82 Å (4 O), Ga at 1.84 Å (4 O), Ga at 1.98 Å (5 O)", "moved_from_there_Å": 1.05, "spin_in_s,_p_and_d": {"r²SCAN": "0.024 0.046 0.000", "LAK": "0.024 0.055 0.000", "HSE06": "0.026 0.043 0.000"}, "isotropic_coupling_MHz": {"r²SCAN": -235, "LAK": -233, "HSE06": -249}, "principal_values_MHz": {"r²SCAN": [-225, -226, -253], "LAK": [-224, -224, -252], "HSE06": [-239, -239, -268]}}, {"nucleus": "¹⁷O of atom 158", "neighbours_(and_how_many_O_each_metal_has)": "Ga at 1.97 Å (5 O), Ga at 1.97 Å (5 O), Ga at 2.03 Å (4 O), Zn at 2.14 Å (5 O)", "from_the_defect_Å": 2.9, "in_the_perfect_film": "Ga at 1.95 Å (5 O), Ga at 1.97 Å (5 O), Ga at 2.09 Å (5 O), Zn at 2.21 Å (5 O)", "moved_from_there_Å": 0.09, "spin_in_s,_p_and_d": {"r²SCAN": "0.012 0.054 0.000", "LAK": "0.012 0.059 0.000", "HSE06": "0.012 0.055 0.000"}, "isotropic_coupling_MHz": {"r²SCAN": -109, "LAK": -111, "HSE06": -112}, "principal_values_MHz": {"r²SCAN": [-98, -98, -131], "LAK": [-100, -100, -133], "HSE06": [-100, -101, -135]}}, {"nucleus": "⁶⁹Ga of atom 14", "neighbours": "O at 1.81, 1.84, 1.86 and 1.94 Å; nearest metal Ga at 3.06 Å", "from_the_defect_Å": 3.1, "in_the_perfect_film": "O at 1.82, 1.84, 1.85 and 1.85 Å; nearest metal Ga at 3.07 Å", "moved_from_there_Å": 0.2, "spin_in_s,_p_and_d": {"r²SCAN": "0.007 0.003 0.001", "LAK": "0.006 0.003 0.001", "HSE06": "0.006 0.003 0.001"}, "isotropic_coupling_MHz": {"r²SCAN": 139, "LAK": 123, "HSE06": 116}, "principal_values_MHz": {"r²SCAN": [137, 137, 145], "LAK": [120, 120, 128], "HSE06": [113, 114, 122]}}, {"nucleus": "⁶⁹Ga of atom 26", "neighbours": "O at 1.79, 1.85, 1.85 and 2.13 Å; nearest metal Ga at 2.82 Å", "from_the_defect_Å": 2.05, "in_the_perfect_film": "O at 1.81, 1.86, 1.87 and 1.87 Å; nearest metal Zn at 2.97 Å", "moved_from_there_Å": 0.22, "spin_in_s,_p_and_d": {"r²SCAN": "0.006 0.003 0.000", "LAK": "0.005 0.002 0.000", "HSE06": "0.005 0.003 0.001"}, "isotropic_coupling_MHz": {"r²SCAN": 118, "LAK": 99, "HSE06": 98}, "principal_values_MHz": {"r²SCAN": [116, 116, 123], "LAK": [97, 97, 104], "HSE06": [95, 95, 104]}}, {"nucleus": "⁶⁹Ga of atom 39", "neighbours": "O at 1.82, 1.82, 1.86 and 1.93 Å; nearest metal Ga at 2.82 Å", "from_the_defect_Å": 3.41, "in_the_perfect_film": "O at 1.82, 1.84, 1.85 and 1.86 Å; nearest metal Ga at 2.90 Å", "moved_from_there_Å": 0.18, "spin_in_s,_p_and_d": {"r²SCAN": "0.005 0.003 0.000", "LAK": "0.004 0.003 0.000", "HSE06": "0.004 0.003 0.000"}, "isotropic_coupling_MHz": {"r²SCAN": 99, "LAK": 86, "HSE06": 82}, "principal_values_MHz": {"r²SCAN": [96, 96, 104], "LAK": [83, 83, 92], "HSE06": [79, 80, 88]}}], "ESR_pattern's_standard_deviation_mT": {"whole": {"r²SCAN": 155.9, "LAK": 168.0, "HSE06": 164.6}, "without_the_nucleus_that_adds_most": {"r²SCAN": 9.5, "LAK": 8.2, "HSE06": 7.9}}, "run_times": ["r²SCAN single point with spin, and hyperfine couplings, in VASP (173 atoms): 1,186 s on 16 vCPUs (AMD EPYC).", "LAK single point with spin, and hyperfine couplings, in VASP (173 atoms): 1,638 s on 16 vCPUs (Intel Xeon).", "HSE06 single point with spin, and hyperfine couplings, in VASP (173 atoms): 3,604 s on 32 vCPUs (Intel Xeon)."]}